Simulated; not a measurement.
{"formula": "K2CuF5", "space_group": "P4/mmm", "property": "altermagnetism and spin splitting", "method": {"name": "r²SCAN", "program": "dft", "known_error": "Its classing of a given order agreed with a second analysis for all 137 antiferromagnets in our tests, so it is as sure as the calculated order and structure."}, "notes": ["The remaining notes are on the crystal's structure and ground state.", "r²SCAN can choose the wrong magnetic order, or give one to a crystal that really has none."], "caution": "The crystal's structure or ground state is in some doubt; see the notes after the results.", "structure": {"cell": {"a": 5.881, "c": 3.777}, "sites": [["K", "2e", 0, 0.5, 0.5], ["Cu", "1a", 0, 0, 0], ["F", "1b", 0, 0, 0.5], ["F", "4j", 0.2253, 0.2253, 0]], "relaxed_in": "r²SCAN", "starting_structure": "a calculated one from the Alexandria database"}, "values": {"is_altermagnet": false, "largest_spin_moment_within_a_sphere_μB": 1.14}, "ground_state": {"method": "r²SCAN", "program": "dft", "energy_above_hull_meV_per_atom": 16, "magnetic_order": "antiferromagnetic"}, "notes_on_the_results": {"notes": ["In the calculated order, spins are opposed in all of the Cu–Cu pairs at 3.78 Å. The real crystal's pattern can be another.", "It isn't an altermagnet, since a translation takes one spin's atoms to the other's, which makes the two spins' bands the same at every k-point. None of the orders that were searched is one.", "The remaining notes are on the crystal's structure and ground state.", "The crystal lies 16 meV per atom above another structure of this formula, one from our own calculations in space group Pnma.", "Without a U, the gap in r²SCAN of a compound with moments on an open d shell can be several times too narrow."]}}